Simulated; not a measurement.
{"formula": "Ta2RhSe6", "space_group": "C2/m", "property": "plasma frequency and Fermi velocity", "method": {"name": "r²SCAN+rVV10", "program": "The DFT code and BoltzTraP2 26.3.1", "known_error": "In our tests on 28 metals, its plasma frequencies missed the measured ones by 13% in the median and were mostly too high, most of all in the magnets Fe and FeSn, at 1.7 and 2.6 times the measured."}, "notes": ["BoltzTraP2 interpolated the bands from 770 irreducible k-points. The sums over the Fermi surface are at 300 K, without spin–orbit coupling. The plasma frequency is Drude's, unscreened. All electrons are taken to have one mean free path λ, which isn't calculated. Correlations that make electrons heavier are left out."], "values": {"plasma_frequency_eV": 2.11, "rms_fermi_velocity_1e5_m_per_s": 3.52, "resistivity_times_mean_free_path_1e-16_ohm_m2": 46.1, "lowest_plasma_frequency_eV": 0.69, "highest_plasma_frequency_eV": 3.37, "resistivity_times_mean_free_path_along_best_axis_1e-16_ohm_m2": 20.6, "resistivity_times_mean_free_path_along_worst_axis_1e-16_ohm_m2": 278}, "structure": {"cell": {"a": 15.996, "b": 3.519, "c": 7.58, "beta": 109.65}, "sites": [["Rh", "2a", 0, 0, 0], ["Ta", "4i", 0.351, 0, 0.6939], ["Se", "4i", 0.1674, 0, 0.0759], ["Se", "4i", 0.1692, 0, 0.5697], ["Se", "4i", 0.4871, 0, 0.2316]], "relaxed_in": "r²SCAN+rVV10", "starting_structure": "a calculated one from the Alexandria database"}, "ground_state": {"method": "r²SCAN+rVV10", "program": "dft", "energy_above_hull_meV_per_atom": 56, "magnetic_order": "none"}, "notes_on_the_results": {"notes": ["The plasma frequency is 3.37 eV along b, 1.22 at 30° from the normal to the ab plane and 0.69 at 9° from [10−1], with a root mean square of 2.11. On their own k-mesh, these sums have 0.31 states per eV and atom at the Fermi level.", "The resistivity times λ is 20.6 × 10⁻¹⁶ Ω m² along b, 76.4 at 23° from [101] and 278 at 18° from [10−1], with a harmonic mean of 46.1."]}, "run_times": {"this_property": ["r²SCAN+rVV10 single point with band energies, 5 runs (9 atoms, 240 k-points): from 14 s (bands at 320 k-points) to 24 s (bands at 770 k-points) on 16 vCPUs (AMD EPYC), summing to 87 s.", "BoltzTraP2, band interpolation and Boltzmann transport, 3 runs (9 atoms, 3 bands): from 3 s (112 irreducible k-points) to 5 s (770 irreducible k-points) on 4 vCPUs (AMD EPYC), summing to 11 s.", "Together these used 24 vCPU-minutes."]}}